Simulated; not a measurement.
{"reaction": "Pt(CO)3(PEt3) → Pt(CO)3 + PEt3", "what": "Loss of PEt3 from tricarbonyl(triethylphosphine)platinum as a neutral molecule, in the gas", "ligands": {"CO": "carbonyl", "PEt3": "triethylphosphine"}, "about": "Each species is calculated as one uncharged molecule in vacuum, in its lowest form found, whatever its form in a real solid, liquid or vapour. Molecules are chosen to fill series, and some have never been made.", "series": ["Loss of L from Pt(CO)3L as a neutral molecule, in the gas"], "method": {"program": "The DFT code, in Gaussian basis sets, with all electrons and scalar relativity (X2C).", "structures": "Shapes, conformers and spins were searched with the learned potential OrbMol-v2. The lowest few of each spin were then relaxed in PBE0-D3(BJ), which also gave the harmonic vibrations. That used x2c-TZVPPall on C and H, and the energies' basis on other atoms.", "energies": "Single points on those structures, each with a search for lower electronic states, in x2c-TZVPPall (quadruple zeta from K on) with added diffuse functions, and with no counterpoise correction. Open shells are unrestricted, and so is a singlet where that lowers it. Each species has the spin that is lowest in ωB97M-V, which is the main method. ωB97M(2) is a double hybrid.", "CCSD(T)": "On restricted Hartree–Fock orbitals, in x2c-TZVPPall, plus MP2's change on going to x2c-QZVPPall with added diffuse functions. Hf to Hg instead have cc-pwCVTZ-PP and cc-pwCVQZ-PP, with core potentials. The valence is correlated, with any shells just under it, and the rest is frozen. It isn't extrapolated to a complete basis.", "thermal_terms": "An ideal gas at 1 bar, of rigid rotors with PBE0-D3(BJ)'s unscaled harmonic vibrations. The entropy of modes under about 100 cm⁻¹ is damped by Grimme's formula. Only one conformer counts, so entropies and free energies of floppy molecules are rough. All the methods share these terms, and the spin–orbit shift.", "charges_and_bond_orders": "Intrinsic charges and spin populations come from the DFT code's own form of intrinsic atomic orbitals, and bond orders are Wiberg–Mayer indices in similar orbitals.", "spin_orbit_coupling": "Its shift is that of self-consistent two-component PBE0, in a triple-zeta basis with spin–orbit core potentials on heavy atoms. A light degenerate radical has its first-order lowering instead, and a free F, Cl or Br atom has its hydride's shift plus that lowering (an atom's from the DFT code's built-in PBE atom)."}, "check_against_measurements": "This reaction counts as unchecked, as the check had too few cases like it. On 25 measured binding enthalpies of neutral ligands (mostly CO on transition metals, and amines and ethers on group 13), ωB97M-V is off by a mean of 13 kJ/mol (12%), and misses the marks that were set beforehand.", "check_of_the_search": "Of 139 random reactions that were searched again, with 2.5 times the effort and other random starts, 0 of 263 species and 2 of 32 saddles came out over 4 kJ/mol lower. The largest fall in a barrier was 41 kJ/mol (13%). The reaction enthalpies moved by a mean of 0.1 kJ/mol (0.04%). That leaves out 1 whose repeat hadn't ended.", "products_less_reactants": {"enthalpy_at_298_K_kJ_per_mol": {"ωB97M-V": 119.1, "PBE0-D3(BJ)": 133.3, "r²SCAN-D4": 132.2, "ωB97M(2)": 132.9, "CCSD(T)": 120.3}, "agreement": "The 5 values agree on its sign. They span 14 kJ/mol, or 12% of ωB97M-V's.", "its_parts_kJ_per_mol": {"ωB97M-V electronic energy": 125.3, "spin–orbit shift": 1.1, "PBE0-D3(BJ) zero-point energy": -6.5, "heating to 298 K": -0.8}, "PBE0-D3(BJ)_entropy_at_298_K_J_per_mol_K": 178, "ωB97M-V_Gibbs_energy_at_1_bar_kJ_per_mol": {"298 K": 66, "500 K": 27, "700 K": -12}, "D3(BJ)_dispersion's_part_of_PBE0's_value_kJ_per_mol": 33.8}, "the_broken_bond_in_PBE0-D3(BJ)": {"ligand": "PEt3", "distances_Å": {"Pt–P": 2.351}, "bond_order": 0.36, "relaxed_force_constant_N_per_m": 141, "ligand's_intrinsic_charge_e": 0.19, "ligand's_Bader_charge_e": 0.37, "electronic_energy_to_part_the_unrelaxed_fragments_kJ_per_mol": 199, "their_relaxation_afterwards_kJ_per_mol": {"the rest": -55, "the ligand": -5}}, "ceilings_on_the_rate": {"method": "A rough ceiling, as no path was searched: the equilibrium constant, times the rate at which the two products would rejoin if every collision of hard spheres 5 Å across did so, and at most kT/h. A barrier to rejoining, a change of spin or the need to line up makes the real rate lower, perhaps by powers of ten. It's the forward rate alone, in the high-pressure limit, so a small molecule at a reactor's pressure can be far slower, and a surface far faster. The rates aren't checked against measurements, and an error of 10 kJ/mol changes one 8-fold at 300 °C. The methods share their entropies, whose error can be tenfold too, and isn't in the spread.", "200 °C": {"log10_of_the_rate_per_s": {"ωB97M-V": 6.1, "PBE0-D3(BJ)": 4.5, "r²SCAN-D4": 4.6, "ωB97M(2)": 4.5, "CCSD(T)": 5.9}, "spread_across_methods_in_powers_of_ten": 1.6, "in_ωB97M-V": {"set_by": "the products' parting", "ΔH_kJ_per_mol": 117, "log10_of_the_prefactor_of_exp(−ΔH/RT)_per_s": 19.0}}, "300 °C": {"log10_of_the_rate_per_s": {"ωB97M-V": 8.4, "PBE0-D3(BJ)": 7.1, "r²SCAN-D4": 7.2, "ωB97M(2)": 7.1, "CCSD(T)": 8.3}, "spread_across_methods_in_powers_of_ten": 1.3, "in_ωB97M-V": {"set_by": "the products' parting", "ΔH_kJ_per_mol": 115, "log10_of_the_prefactor_of_exp(−ΔH/RT)_per_s": 18.9}}, "400 °C": {"log10_of_the_rate_per_s": {"ωB97M-V": 10.0, "PBE0-D3(BJ)": 8.9, "r²SCAN-D4": 9.0, "ωB97M(2)": 9.0, "CCSD(T)": 10.0}, "spread_across_methods_in_powers_of_ten": 1.1, "in_ωB97M-V": {"set_by": "the products' parting", "ΔH_kJ_per_mol": 114, "log10_of_the_prefactor_of_exp(−ΔH/RT)_per_s": 18.9}}}, "species": [{"species": "Pt(CO)3(PEt3)", "name": "tricarbonyl(triethylphosphine)platinum", "formula": "C9H15O3PPt", "spin": "singlet", "starts_relaxed": {"by the learned potential": 36, "by DFT, until clearly higher": 3}, "in_PBE0-D3(BJ)": {"bonds_to_the_centre": [{"ligand": "CO", "count": 3, "distances_Å": {"Pt–C": 1.924}, "bond_order": 0.76, "relaxed_force_constant_N_per_m": 255, "ligand's_intrinsic_charge_e": -0.3}, {"ligand": "PEt3", "count": 1, "distances_Å": {"Pt–P": 2.351}, "bond_order": 0.36, "relaxed_force_constant_N_per_m": 141, "ligand's_intrinsic_charge_e": 0.19}], "angles_degrees": {"C–Pt–C": [114], "C–Pt–P": [104, 105]}, "centre's_charge_e": {"intrinsic": 0.72, "Bader": 0.13}, "dipole_moment_D": 5.26, "highest_filled_level_eV": -6.14, "orbital_gap_eV": 5.71, "zero_point_energy_kJ_per_mol": 589.8, "entropy_at_298_K_J_per_mol_K": 601, "strongest_harmonic_infrared_bands_[cm⁻¹,km/mol]": [[773, 72], [2089, 2219], [2138, 345], [3055, 69], [3133, 92]], "atoms_Å": "Pt 0.000 0.000 0.000; C 1.564 0.764 0.820; O 2.470 1.230 1.334; C 0.002 -1.923 -0.044; O -0.026 -3.064 -0.047; C -0.485 0.818 -1.672; O -0.803 1.315 -2.649; C -3.857 -0.476 -0.095; C -3.402 0.749 0.679; P -1.758 0.555 1.459; C -2.086 -0.651 2.797; C -0.875 -0.938 3.668; C -1.557 2.127 2.374; C -1.348 3.334 1.474; H -3.999 -1.338 0.558; H -3.123 -0.750 -0.854; H -4.808 -0.283 -0.596; H -3.322 1.608 0.008; H -4.122 1.015 1.461; H -2.419 -1.568 2.306; H -2.925 -0.279 3.394; H -1.105 -1.710 4.403; H -0.035 -1.282 3.064; H -0.550 -0.050 4.214; H -0.691 1.992 3.026; H -2.432 2.261 3.019; H -2.220 3.527 0.847; H -1.165 4.229 2.069; H -0.492 3.182 0.815"}}, {"species": "Pt(CO)3", "name": "tricarbonylplatinum", "formula": "C3O3Pt", "spin": "singlet", "starts_relaxed": {"by the learned potential": 16, "by DFT, until clearly higher": 4}, "in_PBE0-D3(BJ)": {"bonds_to_the_centre": [{"ligand": "CO", "count": 3, "distances_Å": {"Pt–C": 1.922}, "bond_order": 0.76, "relaxed_force_constant_N_per_m": 251, "ligand's_intrinsic_charge_e": -0.17}], "angles_degrees": {"C–Pt–C": [120]}, "centre's_charge_e": {"intrinsic": 0.5, "Bader": 0.29}, "dipole_moment_D": 0.0, "highest_filled_level_eV": -7.8, "orbital_gap_eV": 4.86, "zero_point_energy_kJ_per_mol": 61.3, "entropy_at_298_K_J_per_mol_K": 369, "strongest_harmonic_infrared_bands_[cm⁻¹,km/mol]": [[377, 198], [469, 6], [523, 27], [2130, 2615]], "atoms_Å": "Pt 0.000 0.000 0.000; C 0.882 -1.120 -1.288; O 1.405 -1.782 -2.048; C 0.048 1.911 -0.196; O 0.077 3.040 -0.310; C -0.927 -0.791 1.485; O -1.476 -1.261 2.361"}}, {"species": "PEt3", "name": "triethylphosphine", "formula": "C6H15P", "smiles": "CCP(CC)CC", "spin": "singlet"}], "run_times": ["search over shapes, conformers and spins, with the learned potential OrbMol-v2, 3 runs (7 to 29 atoms): 28 to 397 s each on 4 vCPUs (AMD EPYC).", "PBE0-D3(BJ) relaxations and vibrations, in the DFT code (29 atoms): 925 s on 16 vCPUs (AMD EPYC).", "single points in four functionals, with PBE0's charges and bond orders, in the DFT code (29 atoms): 213 s on 16 vCPUs (AMD EPYC).", "PBE0-D3(BJ) relaxations and vibrations, in the DFT code (7 atoms): 726 s on 4 vCPUs (AMD EPYC).", "single points in four functionals, with PBE0's charges and bond orders, in the DFT code (7 atoms): 111 s on 4 vCPUs (AMD EPYC).", "PBE0-D3(BJ) relaxations and vibrations, in the DFT code (22 atoms): 71 s on 8 vCPUs (AMD EPYC).", "single points in four functionals, with PBE0's charges and bond orders, in the DFT code (22 atoms): 69 s on 8 vCPUs (AMD EPYC).", "PBE0 single points without and with spin–orbit coupling, in the DFT code (29 atoms): 32 s on 16 vCPUs (AMD EPYC).", "CCSD(T) in a triple-zeta basis, and MP2 in a quadruple-zeta one, in the DFT code (29 atoms): 66 s on one H200.", "PBE0 single points without and with spin–orbit coupling, in the DFT code (7 atoms): 13 s on 4 vCPUs (AMD EPYC).", "CCSD(T) in a triple-zeta basis, and MP2 in a quadruple-zeta one, in the DFT code, 2 runs (7 to 22 atoms): 72 to 247 s each on 16 vCPUs (AMD EPYC).", "PBE0 single points without and with spin–orbit coupling, in the DFT code (22 atoms): 8 s on 8 vCPUs (AMD EPYC).", "PBE0-D3(BJ) single points of the two unrelaxed fragments, in the DFT code (7 atoms): 13 s on 8 vCPUs (AMD EPYC)."]}